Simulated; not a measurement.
{"formula": "AgScS2", "space_group": "R3m", "property": "spin–orbit splittings at the band edges", "method": {"name": "r²SCAN with spin–orbit coupling", "program": "dft", "known_error": "In our tests on 11 semiconductors with no atom heavier than tellurium, r²SCAN's split-off energies were typically 5% under the measured ones (in Carrier and Wei, arXiv:cond-mat/0403409), while its gaps are usually too narrow, and its spin splittings have had only one test against measurement (Sakano et al., arXiv:1205.3005)."}, "notes": ["The bands, and so the gap, were made self-consistent with spin–orbit coupling, with no atom moved.", "Coordinates of k are in the reciprocal axes of the conventional cell.", "The remaining notes are on the crystal's structure and ground state.", "r²SCAN puts Cu's and Ag's filled d levels too high, so such a compound's gap is typically 0.6 to 1.1 eV too narrow, and can close."], "values": {"r²SCAN_gap_without_the_coupling_eV": 1.54, "r²SCAN_gap_with_the_coupling_eV": 1.51, "valence_top_at": "Γ", "conduction_bottom_at": "zone-boundary point k = (0, 0.5, 1)", "valence_spin_splitting_meV": 0, "valence_spin_splitting_coefficient_α_eV_Å": 0.1, "conduction_spin_splitting_meV": 0, "conduction_spin_splitting_coefficient_α_eV_Å": "under 0.05"}, "structure": {"cell": {"a": 3.743, "c": 20.631}, "sites": [["Ag", "3a", 0, 0, 0], ["Sc", "3a", 0, 0, 0.1506], ["S", "3a", 0, 0, 0.4106], ["S", "3a", 0, 0, 0.8825]], "relaxed_in": "r²SCAN", "starting_structure": "a calculated one from the Materials Project"}, "ground_state": {"method": "r²SCAN", "program": "dft", "energy_above_hull_meV_per_atom": 0, "magnetic_order": "none"}, "notes_on_the_results": {"notes": ["Without the coupling, neither edge is a threefold level that lies clear of the other bands, so no split-off energy is given.", "Spins at the valence edge: the band's two branches lie within 1 meV of each other. Near Γ they part by 2αk, with a linear coefficient α of 0.10 eV Å along [0 0 1] and next to nothing across it. The two branches carry next to no spin.", "Spins at the conduction edge: the band's two branches lie within 1 meV of each other. Near the zone-boundary point k = (0, 0.5, 1) they have no splitting that is linear in k, or one with a coefficient under 0.05 eV Å. The fit gives about 0.033, which is too small to be resolved here."]}, "run_times": {"this_property": ["r²SCAN+SOC single point with band energies (4 atoms, 108 k-points, with a search for the band edges over many further k-points): 14 s on 4 vCPUs (Intel Xeon)."]}}